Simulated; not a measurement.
{"material": "amorphous SiO₂/largely crystalline HfO₂ with an oxide layer of 75% Sc and 25% In", "family": "dipole layers between amorphous silica and largely crystalline hafnia", "design": {"dopant": "Sc", "codopant": "In", "share": 25}, "added_cations_1e14_per_cm2": {"In": 1.81, "Sc": 5.44}, "method": "Learned potentials made this structure. NEP89 quenched the two films, and PET-MAD relaxed them, and then, with every mass set to 25 u, melted the middle of the stack at 5000 K, held it at 3200 K for 4.5 ps, cooled it to 1400 K in 9 ps and then to 100 K, and relaxed it. r²SCAN at 500 eV (PAW, Γ point, dipole correction) then relaxed it for up to 12 steps, towards 0.12 eV/Å. Atoms tagged 0 stayed where the potentials put them, and those tagged 2 moved as one body. The undoped stacks' and crystalline oxides' values were calculated beforehand in the DFT code, with the same PAW files. A threshold shift is the vacuum step of a blank, which is the same stack with a layer of HfO₂, less this stack's.", "check_against_measurements": "This method missed its check: for six elements, differences between mean shifts were 0.32 V off, where 0.25 was allowed and predicting no change gives 0.44. That supports a large change's direction, and not its size. The other quantities are unchecked. No measured shift was compared for In. Measured with Sc alone, in other stacks: −0.05 V for a whole film of its oxide, with fixed charge taken out (Adachi et al., ECS Transactions 11(4), 157, 2007).", "limits": "There is no silicon channel, gate metal or fixed charge, and the layer was put at the interface by hand. The potentials have no explicit long-range electrostatics. PET-MAD's energies favour large dipoles more than r²SCAN's do, so it probably exaggerates differences between layers. The slab's free faces can set its gap. The melt's height is fixed by an assumed volume for each oxide, which the added thickness mostly repeats.", "note": "This is one small glass. Its step scatters from glass to glass by 0.6 to 1.2 V, depending on the layer, so only the mean of many is a prediction. A state's shares are as the DFT code divides it among the atoms, and another division would give other shares.", "zero_of_the_shifts": "The blank only adds HfO₂ to HfO₂, which should shift nothing, yet its vacuum step lies 0.26 ± 0.05 V from that of the stack with no layer, for an unknown cause. So the zero of these shifts is unsure by about that much, and those from the blank were mostly more negative than the measured ones. This layer's mean shift is negative from the blank and positive from the stack with no layer, so the calculation doesn't show which way it moves a threshold.", "threshold_shift_of_all_cells_V": {"mean": -0.006, "standard_error": 0.071, "cells": 124, "mean_from_the_stack_with_no_layer": 0.261}, "r2SCAN": {"vacuum_step_hafnia_less_silica_eV": -1.415, "slab_gap_eV": 3.492, "highest_filled_state_shares": {"O": 0.91, "Si": 0.0, "Hf": 0.03, "Sc": 0.06, "In": 0.0}, "lowest_empty_state_shares": {"O": 0.54, "Si": 0.03, "Hf": 0.06, "Sc": 0.06, "In": 0.31}, "threshold_shift_V": 0.0, "largest_force_left_eV_per_angstrom": 0.119, "dopants": {"In": {"effective_coordination_number": 4.39, "oxygen_bond_angstrom": 2.098, "share_of_its_oxygens_on_Si": 0.56, "share_of_its_oxygens_on_Hf": 0.44}, "Sc": {"effective_coordination_number": 4.45, "oxygen_bond_angstrom": 2.04, "share_of_its_oxygens_on_Si": 0.4, "share_of_its_oxygens_on_Hf": 0.76}}, "Si_O_Si_bridges": 42, "oxygens_on_one_Si": 12, "O_O_bonds": 0}, "structure_from_the_learned_potentials": {"cell_angstrom": [10.5, 10.5, 29.0], "elements": "O O O O O Si Si O Si Si Si O Si Si O O O Si O Si Si O O Si Si Si O O O O O Si O O O O O O O O Si O O O Si O O O O O O O O Si O O O Si Si O Si Si Si O Si O Si O O O O O Hf O O O Hf O Hf O O O O O O O Hf O O O Hf Hf O O O O Hf O O O O O O Hf Hf O Hf O Hf O O Hf O O Hf Hf O O Hf O Hf O Hf O Hf O Hf O O Hf O Hf O O Hf O O O O O O O Hf Hf Sc O O Sc O O O In O Sc Sc Sc In Sc O O O O O O", "tags": "10101100000011110010110100110001001100111010000101011100101101001011011021122222121211221221222121211111111222211122211221121112221212122121121111111111111111111111", "positions_angstrom": [[9.395, 4.836, 10.369], [6.463, 9.793, 5.38], [9.432, 3.16, 13.648], [7.145, 3.904, 5.76], [5.735, 7.984, 13.166], [9.359, 0.794, 9.168], [5.062, 9.721, 6.218], [4.737, 3.018, 6.304], [2.286, 0.317, 6.297], [1.471, 7.931, 7.566], [6.609, 5.971, 8.653], [3.157, 4.156, 8.034], [2.053, 6.728, 11.414], [8.306, 4.226, 13.191], [1.02, 8.145, 9.07], [4.098, 6.595, 14.801], [5.326, 6.929, 8.278], [5.747, 4.28, 6.495], [9.974, 10.028, 10.081], [3.699, 2.698, 7.493], [0.185, 8.584, 10.355], [5.117, 3.707, 10.624], [3.79, 0.089, 5.661], [6.096, 4.703, 11.384], [8.681, 3.822, 6.328], [6.807, 9.943, 8.647], [9.484, 7.498, 10.832], [5.452, 5.459, 12.662], [4.597, 8.189, 6.108], [6.177, 4.528, 8.046], [0.676, 4.201, 8.672], [4.155, 2.46, 10.25], [8.748, 3.639, 7.948], [8.982, 10.395, 5.44], [0.796, 5.845, 11.981], [6.661, 5.833, 10.294], [1.889, 9.407, 7.009], [8.011, 6.479, 7.932], [9.76, 2.212, 9.874], [7.728, 0.73, 9.131], [2.182, 4.378, 9.317], [4.516, 2.015, 8.712], [7.518, 4.327, 14.661], [9.978, 0.842, 7.656], [9.97, 1.032, 6.041], [5.452, 10.163, 7.757], [8.366, 7.775, 5.617], [2.632, 3.121, 10.294], [2.732, 6.909, 7.314], [1.015, 7.956, 14.482], [0.962, 0.732, 5.433], [4.618, 0.18, 13.906], [4.336, 1.167, 11.221], [1.016, 9.523, 14.959], [9.45, 2.54, 5.681], [2.49, 1.681, 7.171], [8.891, 5.742, 12.834], [7.912, 9.303, 5.958], [9.773, 5.975, 11.458], [6.617, 8.984, 9.905], [9.066, 6.73, 6.672], [4.65, 6.754, 13.29], [4.341, 6.862, 6.968], [4.889, 5.607, 6.064], [5.243, 0.918, 12.574], [9.337, 5.275, 5.99], [9.741, 3.71, 9.231], [6.531, 10.431, 12.35], [0.046, 7.358, 7.002], [2.398, 5.832, 10.054], [7.39, 3.876, 11.93], [7.828, 9.237, 7.592], [9.493, 9.368, 22.08], [1.458, 2.342, 19.708], [1.362, 5.944, 19.681], [0.105, 0.618, 21.801], [6.824, 7.618, 23.172], [5.673, 2.368, 23.611], [4.233, 2.366, 22.091], [2.865, 9.36, 23.553], [9.232, 9.38, 19.95], [0.42, 5.869, 23.617], [5.562, 2.419, 13.051], [5.673, 5.872, 23.611], [9.224, 2.429, 19.906], [9.239, 7.677, 18.057], [6.825, 4.119, 23.177], [2.863, 5.863, 23.565], [3.964, 9.269, 19.883], [0.106, 4.117, 21.804], [9.49, 2.369, 22.083], [2.55, 7.579, 19.462], [2.828, 0.617, 21.606], [5.353, 4.116, 21.795], [2.864, 2.359, 23.57], [9.022, 4.132, 17.823], [9.491, 5.869, 22.08], [2.447, 9.606, 15.766], [0.421, 2.366, 23.62], [4.949, 2.21, 16.179], [3.945, 2.377, 19.931], [4.063, 0.591, 17.987], [10.216, 9.486, 15.995], [5.021, 2.626, 18.177], [10.423, 5.913, 18.142], [1.266, 7.507, 17.621], [6.728, 9.466, 14.524], [5.354, 7.615, 21.785], [4.236, 5.864, 22.09], [2.83, 7.604, 21.605], [8.112, 2.372, 23.549], [10.427, 9.42, 18.136], [10.193, 2.392, 16.123], [3.785, 4.212, 18.022], [1.573, 7.614, 23.19], [1.571, 4.113, 23.196], [8.081, 4.118, 21.592], [9.196, 5.815, 19.846], [7.812, 7.577, 19.467], [8.081, 0.622, 21.592], [6.822, 0.619, 23.174], [3.906, 5.921, 19.977], [2.588, 0.6, 19.454], [8.112, 9.369, 23.541], [2.45, 4.164, 19.509], [9.998, 5.936, 16.005], [7.965, 0.627, 19.559], [2.828, 4.106, 21.612], [0.422, 9.366, 23.618], [4.238, 9.365, 22.083], [9.165, 0.603, 17.998], [1.573, 0.614, 23.192], [1.209, 0.649, 17.897], [0.109, 7.619, 21.796], [7.759, 4.117, 19.429], [5.673, 9.368, 23.604], [8.113, 5.872, 23.544], [7.661, 0.837, 14.874], [8.083, 7.616, 21.589], [6.719, 9.571, 19.35], [6.706, 5.809, 19.841], [5.351, 0.618, 21.789], [0.014, 2.321, 18.203], [5.169, 9.11, 18.147], [9.653, 1.293, 14.587], [0.734, 0.262, 13.992], [1.033, 4.136, 17.958], [3.973, 0.432, 15.779], [7.614, 8.223, 15.709], [1.431, 9.305, 19.566], [5.406, 9.662, 16.216], [6.412, 2.543, 14.846], [6.348, 7.482, 18.058], [9.295, 4.158, 15.817], [5.223, 5.826, 18.416], [9.29, 7.719, 14.981], [2.611, 7.429, 15.924], [7.167, 8.628, 11.731], [6.685, 2.171, 19.318], [6.336, 4.184, 17.901], [3.818, 7.532, 17.793], [3.365, 6.895, 12.294], [8.389, 8.766, 13.362], [1.401, 8.256, 11.398]]}, "structure_after_r2SCAN": {"cell_angstrom": [10.5, 10.5, 29.0], "elements": "O O O O O Si Si O Si Si Si O Si Si O O O Si O Si Si O O Si Si Si O O O O O Si O O O O O O O O Si O O O Si O O O O O O O O Si O O O Si Si O Si Si Si O Si O Si O O O O O Hf O O O Hf O Hf O O O O O O O Hf O O O Hf Hf O O O O Hf O O O O O O Hf Hf O Hf O Hf O O Hf O O Hf Hf O O Hf O Hf O Hf O Hf O Hf O O Hf O Hf O O Hf O O O O O O O Hf Hf Sc O O Sc O O O In O Sc Sc Sc In Sc O O O O O O", "tags": "10101100000011110010110100110001001100111010000101011100101101001011011021122222121211221221222121211111111222211122211221121112221212122121121111111111111111111111", "positions_angstrom": [[9.375, 4.83, 10.348], [6.463, 9.793, 5.38], [9.361, 3.118, 13.532], [7.145, 3.904, 5.76], [5.653, 7.981, 13.144], [9.349, 0.798, 9.164], [5.062, 9.721, 6.218], [4.737, 3.018, 6.304], [2.286, 0.317, 6.297], [1.471, 7.931, 7.566], [6.609, 5.971, 8.653], [3.157, 4.156, 8.034], [2.017, 6.732, 11.384], [8.245, 4.198, 13.1], [1.022, 8.163, 9.066], [3.985, 6.563, 14.742], [5.326, 6.929, 8.278], [5.747, 4.28, 6.495], [9.96, 10.034, 10.071], [3.699, 2.698, 7.493], [0.167, 8.591, 10.342], [5.031, 3.75, 10.594], [3.79, 0.089, 5.661], [6.043, 4.708, 11.351], [8.681, 3.822, 6.328], [6.807, 9.943, 8.647], [9.479, 7.487, 10.798], [5.428, 5.455, 12.647], [4.597, 8.189, 6.108], [6.177, 4.528, 8.046], [0.676, 4.201, 8.672], [4.109, 2.469, 10.232], [8.748, 3.639, 7.948], [8.982, 10.395, 5.44], [0.771, 5.84, 11.964], [6.64, 5.848, 10.291], [1.889, 9.407, 7.009], [8.011, 6.479, 7.932], [9.758, 2.211, 9.875], [7.718, 0.735, 9.125], [2.173, 4.376, 9.307], [4.516, 2.015, 8.712], [7.469, 4.317, 14.572], [9.978, 0.842, 7.656], [9.97, 1.032, 6.041], [5.452, 10.163, 7.757], [8.366, 7.775, 5.617], [2.583, 3.108, 10.276], [2.732, 6.909, 7.314], [0.854, 7.89, 14.356], [0.962, 0.732, 5.433], [4.478, 0.153, 13.787], [4.275, 1.161, 11.168], [0.875, 9.467, 14.793], [9.45, 2.54, 5.681], [2.49, 1.681, 7.171], [8.837, 5.72, 12.775], [7.912, 9.303, 5.958], [9.753, 5.973, 11.428], [6.601, 8.965, 9.878], [9.066, 6.73, 6.672], [4.598, 6.736, 13.259], [4.341, 6.862, 6.968], [4.889, 5.607, 6.064], [5.17, 0.909, 12.516], [9.337, 5.275, 5.99], [9.742, 3.703, 9.224], [6.458, 10.419, 12.311], [0.046, 7.358, 7.002], [2.372, 5.833, 10.032], [7.328, 3.844, 11.846], [7.828, 9.237, 7.592], [9.235, 9.32, 21.906], [1.234, 2.297, 19.548], [1.134, 5.901, 19.523], [-0.152, 0.571, 21.627], [6.567, 7.57, 22.997], [5.415, 2.32, 23.436], [3.976, 2.318, 21.917], [2.607, 9.312, 23.379], [9.005, 9.337, 19.779], [0.163, 5.821, 23.442], [5.499, 2.404, 12.996], [5.416, 5.824, 23.436], [8.989, 2.377, 19.739], [9.027, 7.631, 17.892], [6.567, 4.071, 23.002], [2.606, 5.815, 23.39], [3.737, 9.228, 19.719], [-0.151, 4.069, 21.63], [9.232, 2.321, 21.909], [2.327, 7.538, 19.305], [2.57, 0.569, 21.431], [5.096, 4.068, 21.62], [2.607, 2.311, 23.395], [8.816, 4.068, 17.631], [9.234, 5.821, 21.905], [2.295, 9.551, 15.61], [0.164, 2.318, 23.446], [4.768, 2.177, 16.016], [3.718, 2.334, 19.757], [3.852, 0.55, 17.823], [10.07, 9.476, 15.829], [4.8, 2.579, 18.007], [10.214, 5.878, 17.998], [1.058, 7.487, 17.488], [6.611, 9.473, 14.474], [5.097, 7.567, 21.611], [3.978, 5.817, 21.916], [2.573, 7.556, 21.431], [7.854, 2.324, 23.374], [10.225, 9.375, 17.988], [10.092, 2.296, 15.974], [3.56, 4.161, 17.846], [1.315, 7.566, 23.016], [1.314, 4.066, 23.022], [7.823, 4.07, 21.417], [8.96, 5.759, 19.672], [7.584, 7.53, 19.287], [7.823, 0.575, 21.417], [6.564, 0.571, 23.0], [3.674, 5.873, 19.8], [2.373, 0.552, 19.288], [7.854, 9.321, 23.367], [2.229, 4.12, 19.333], [9.891, 5.904, 15.875], [7.745, 0.579, 19.383], [2.571, 4.058, 21.438], [0.164, 9.318, 23.443], [3.98, 9.317, 21.908], [8.956, 0.553, 17.826], [1.316, 0.566, 23.018], [1.009, 0.591, 17.749], [-0.149, 7.571, 21.622], [7.541, 4.066, 19.235], [5.416, 9.32, 23.43], [7.855, 5.824, 23.369], [7.536, 0.841, 14.823], [7.825, 7.568, 21.414], [6.5, 9.525, 19.183], [6.479, 5.754, 19.659], [5.094, 0.57, 21.615], [-0.194, 2.257, 18.056], [4.956, 9.069, 17.993], [9.53, 1.202, 14.445], [0.602, 0.186, 13.804], [0.814, 4.09, 17.789], [3.798, 0.41, 15.628], [7.482, 8.215, 15.637], [1.203, 9.26, 19.43], [5.251, 9.655, 16.09], [6.318, 2.574, 14.8], [6.128, 7.44, 17.894], [9.283, 4.091, 15.653], [5.006, 5.778, 18.233], [9.149, 7.676, 14.898], [2.427, 7.376, 15.792], [7.09, 8.614, 11.712], [6.469, 2.11, 19.11], [6.118, 4.136, 17.719], [3.604, 7.5, 17.636], [3.346, 6.894, 12.232], [8.312, 8.768, 13.308], [1.373, 8.261, 11.393]]}, "run_times": ["melt and quench of 2 cells with the learned potential PET-MAD, 64 runs (164 atoms): 2,433 to 5,319 s each on 4 vCPUs (AMD EPYC, Intel Xeon).", "r²SCAN relaxation, 126 runs (164 atoms): 102 to 1,076 s each on 16 vCPUs (AMD EPYC, Intel Xeon).", "HSE06 single point, 4 runs (164 atoms): 652 to 1,494 s each on 16 vCPUs (AMD EPYC, Intel Xeon)."]}